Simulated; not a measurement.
{"formula": "Co2MnSi", "space_group": "Fm-3m", "property": "relaxed structure and ground state", "method": {"name": "r²SCAN+D3", "program": "dft", "in_general": "The crystal is relaxed with density functional theory in a plane-wave PAW code, using r²SCAN+D3, with spin. That is r²SCAN, a meta-GGA functional, with the D3(BJ) correction for dispersion forces. DFT starts from a learned potential's guess (PET-MAD or PET-OMat) where that lies near the starting structure, and from the starting structure too where the guess goes far. A few collinear magnetic orders are tried wherever a moment survives, and the relaxation keeps the starting symmetry unless such an order lowers it. All this is at 0 K, for perfectly ordered crystals, without zero-point energy, spin–orbit coupling or a Hubbard U. D3 adds an attraction between pairs of atoms, whose strength goes by their elements and their numbers of neighbours. It is used with Becke–Johnson damping and without its three-body term. D4 has one, but its pair terms differ too, since they depend on charges and have other fitted numbers. In the binding between layers, chains or molecules, that difference outweighed the triples in about half of 38 crystals that we compared. For some elements the pairs' strength can change abruptly with the number of neighbours, which put steps of up to 75 meV per atom in the energies of their measured crystals as we scaled the cells. Such steps turned up with Cr, Mn, Fe, Co, Ni, Ge, Mo, Tc, Ru, Pd, In, Sn, W, Re, Tl and Pb, though seldom with some of them.", "caveats": ["r²SCAN puts the magnetic metals Cr, Fe and Co too low in energy beside many of their compounds, so one that has been made can seem unstable, most of all where that element is among its competing phases. In our tests, the formation energies of CoSb, Co₂P, Zr₂Co, HfCo₂, FeGe, FeSi and Cr₃Si lay about 0.1 to 0.2 eV per atom above measured ones, but those of Pt's alloys with Cr or Fe (CrPt₃, FePt, FePt₃ and Fe₃Pt) lay about as far below."]}, "notes": ["r²SCAN puts the magnetic metals Cr, Fe and Co too low in energy beside many of their compounds, so one that has been made can seem unstable, most of all where that element is among its competing phases. In our tests, the formation energies of CoSb, Co₂P, Zr₂Co, HfCo₂, FeGe, FeSi and Cr₃Si lay about 0.1 to 0.2 eV per atom above measured ones, but those of Pt's alloys with Cr or Fe (CrPt₃, FePt, FePt₃ and Fe₃Pt) lay about as far below.", "The dispersion term of r²SCAN+D3 can change abruptly with an atom's number of neighbours. As we scaled measured crystals' cells, this put steps of up to 75 meV per atom in the energies of some with Mn, and of up to 15 meV per atom in the energies of some with Co. We didn't check this crystal or its elements' references for such a step. One could make its cell and energy wrong."], "structure": {"cell": {"a": 5.56}, "sites": [["Co", "8c", 0.25, 0.25, 0.25], ["Mn", "4a", 0, 0, 0], ["Si", "4b", 0.5, 0.5, 0.5]], "relaxed_in": "r²SCAN+D3", "starting_structure": "a calculated one from the Materials Project", "before_relaxation": {"space_group": "Fm-3m", "cell": {"a": 5.585}, "sites": [["Co", "8c", 0.25, 0.25, 0.25], ["Mn", "4a", 0, 0, 0], ["Si", "4b", 0.5, 0.5, 0.5]]}}, "values": {"volume_Å3_per_atom": 10.74, "density_g_per_cm3": 7.76, "formation_energy_eV_per_atom": -0.532, "band_gap_eV": 0.0, "magnetic_order": "ferromagnetic", "net_spin_moment_μB_per_formula_unit": 5.0, "largest_atomic_spin_moment_μB": 3.06}, "notes_on_the_results": {"notes": ["Relaxed Co₂MnSi: space group Fm-3m, 4 atoms in the primitive cell, 10.74 Å³ per atom, 7.76 g/cm³", "Neighbours: Co has 4 Mn at 2.41 Å, 4 Si at 2.41 Å and 6 Co at 2.78 Å. Mn has 8 Co at 2.41 Å and 6 Si at 2.78 Å. Si has 8 Co at 2.41 Å and 6 Mn at 2.78 Å. The shortest Mn–Mn distance is 3.93 Å and Si–Si 3.93 Å.", "Formation energy: −0.532 eV per atom, from ferromagnetic fcc Co (space group Fm-3m; r²SCAN+D3 puts this form 24 meV per atom lower than hcp Co), antiferromagnetic δ-Mn (space group Im-3m, not its usual form) and Si (space group Fd-3m).", "Magnetism: ferromagnetic, with a net moment of 5.00 μB per formula unit (μ₀M = 1.356 T). The moments within atomic spheres, whose radii are about 0.4 of each atom's shortest bond and so grow with it, are Co 1.09, Mn 3.06, Si −0.07 μB.", "This is the lowest state found from eight collinear starts. On the structure relaxed from parallel spins, rougher runs with fewer k-points give the states these energies in meV per Co or Mn atom, by the share of pairs that are opposed: parallel, 0; 1/4 of Co–Mn at 2.41 Å and 1/3 of Co–Co at 2.78 Å, +157; 1/4 of Co–Mn at 2.41 Å and half of Co–Co at 2.78 Å, +197. With each relaxed and with the full k-points, the best other state of short period lies 188 meV per Co or Mn atom higher. An order that turns over less often, as with two layers up and two down, or unevenly, as with one spin in four, lies closer to parallel spins, at +157 meV per Co or Mn atom in the rougher runs, but isn't counted as the best other state. The list leaves out further states, from +223 up.", "Band gap (r²SCAN+D3): none, so it is a metal. The density of states at the Fermi level, averaged over about 0.1 eV, is 0.27 per eV per atom. Its spin polarisation is 100%, in favour of the majority spin. It is a half-metal: the minority spin has a gap of 1.66 eV, with the Fermi level 0.26 eV above the gap's lower edge."]}, "run_times": {"this_calculation": ["r²SCAN+D3 single point, 6 runs (spin-polarised): from 6 s (4 atoms, 9×9×9 k-mesh, light settings) to 38 s (8 atoms, 512 k-points, light settings) on 4 vCPUs, summing to 82 s.", "r²SCAN+D3 single point, 2 runs (spin-polarised): 11 s (8 atoms, 1,323 k-points) and 38 s (16 atoms, 256 k-points, light settings) on 16 vCPUs (Intel Xeon).", "r²SCAN+D3 relaxation (4 atoms, 1,024 k-points, spin-polarised, 5 steps): 26 s on 4 vCPUs (Intel Xeon).", "r²SCAN+D3 relaxation, 3 runs (spin-polarised): from 11 s (4 atoms, 17×17×17 k-mesh, 4 steps) to 24 s (8 atoms, 490 k-points, 9 steps) on 16 vCPUs (Intel Xeon), summing to 52 s.", "r²SCAN+D3 single point, 3 runs (spin-polarised, light settings): from 25 s (4 atoms, 9×9×9 k-mesh) to 6.3 min (8 atoms, 512 k-points) on 4 vCPUs, summing to 7.2 min.", "r²SCAN+D3 single point with band energies, 2 runs (4 atoms, 17×17×17 k-mesh, spin-polarised): 27 s (bands at 12 k-points) and 50 s (bands at 177 k-points) on 4 vCPUs (Intel Xeon).", "s-dftd3, D3 dispersion energies at several volumes (4 atoms): 1 s on 4 vCPUs (AMD EPYC).", "Together these used 68 vCPU-minutes."]}}